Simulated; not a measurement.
{"material": "amorphous SiO₂/largely crystalline HfO₂ with an oxide layer of 50% Ge and 50% Zr", "family": "dipole layers between amorphous silica and largely crystalline hafnia", "design": {"dopant": "Ge", "codopant": "Zr", "share": 50}, "added_cations_1e14_per_cm2": {"Ge": 3.63, "Zr": 3.63}, "method": "Learned potentials made this structure. NEP89 quenched the two films, and PET-MAD relaxed them, and then, with every mass set to 25 u, melted the middle of the stack at 5000 K, held it at 3200 K for 4.5 ps, cooled it to 1400 K in 9 ps and then to 100 K, and relaxed it. r²SCAN at 500 eV (PAW, Γ point, dipole correction) then relaxed it for up to 12 steps, towards 0.12 eV/Å. Atoms tagged 0 stayed where the potentials put them, and those tagged 2 moved as one body. The undoped stacks' and crystalline oxides' values were calculated beforehand in the DFT code, with the same PAW files. A threshold shift is the vacuum step of a blank, which is the same stack with a layer of HfO₂, less this stack's.", "check_against_measurements": "This method missed its check: for six elements, differences between mean shifts were 0.32 V off, where 0.25 was allowed and predicting no change gives 0.44. That supports a large change's direction, and not its size. The other quantities are unchecked. No measured shift was compared for Ge. No measured shift was compared for Zr.", "limits": "There is no silicon channel, gate metal or fixed charge, and the layer was put at the interface by hand. The potentials have no explicit long-range electrostatics. PET-MAD's energies favour large dipoles more than r²SCAN's do, so it probably exaggerates differences between layers. The slab's free faces can set its gap. The melt's height is fixed by an assumed volume for each oxide, which the added thickness mostly repeats.", "note": "This is one small glass. Its step scatters from glass to glass by 0.6 to 1.2 V, depending on the layer, so only the mean of many is a prediction. A state's shares are as the DFT code divides it among the atoms, and another division would give other shares.", "zero_of_the_shifts": "The blank only adds HfO₂ to HfO₂, which should shift nothing, yet its vacuum step lies 0.26 ± 0.05 V from that of the stack with no layer, for an unknown cause. So the zero of these shifts is unsure by about that much, and those from the blank were mostly more negative than the measured ones. This layer's mean shift is negative from the blank and positive from the stack with no layer, so the calculation doesn't show which way it moves a threshold.", "threshold_shift_of_all_cells_V": {"mean": -0.046, "standard_error": 0.062, "cells": 127, "mean_from_the_stack_with_no_layer": 0.218}, "r2SCAN": {"vacuum_step_hafnia_less_silica_eV": -0.174, "slab_gap_eV": 3.248, "highest_filled_state_shares": {"O": 0.94, "Si": 0.0, "Hf": 0.05, "Zr": 0.0, "Ge": 0.0}, "lowest_empty_state_shares": {"O": 0.56, "Si": 0.05, "Hf": 0.01, "Zr": 0.01, "Ge": 0.37}, "threshold_shift_V": -1.75, "largest_force_left_eV_per_angstrom": 0.116, "dopants": {"Ge": {"effective_coordination_number": 3.95, "oxygen_bond_angstrom": 1.754, "share_of_its_oxygens_on_Si": 0.27, "share_of_its_oxygens_on_Hf": 0.53}, "Zr": {"effective_coordination_number": 5.8, "oxygen_bond_angstrom": 2.125, "share_of_its_oxygens_on_Si": 0.14, "share_of_its_oxygens_on_Hf": 0.76}}, "Si_O_Si_bridges": 45, "oxygens_on_one_Si": 6, "O_O_bonds": 0}, "structure_from_the_learned_potentials": {"cell_angstrom": [10.5, 10.5, 29.0], "elements": "O O O O O Si O Si O O O O Si O Si O Si O Si O O O O Si O Si Si Si O Si O O O Si O Si Si O Si Si O O Si O O Si O Si O O O O O O O Si Si O O O O Si O O O O O O Si O O Si O O O O Hf O Hf Hf Hf Hf O O O O O O O Hf O O O O O O Hf O Hf Hf O O O O O O Hf O O O O Hf O Hf O O O Hf O Hf O O O O Hf O O O O O Hf Hf Hf O O Hf Hf O O Hf O Hf Hf Hf O Zr O Ge O O O O O Zr O O O Zr O Ge O O Zr Ge O O Ge O", "tags": "111010001010100110011111111010010001111111010010001100111010000001000010112111222221212221211121221211112122112121212222221122122212111112112112111111111111111111111111", "positions_angstrom": [[3.843, 1.936, 10.144], [3.8, 9.1, 11.902], [5.878, 5.25, 10.92], [7.817, 4.798, 7.932], [0.031, 4.314, 12.132], [1.522, 1.25, 6.181], [5.402, 3.393, 7.675], [4.64, 0.647, 6.312], [6.523, 1.947, 12.371], [2.52, 8.545, 5.361], [3.76, 4.666, 9.67], [1.077, 5.396, 6.662], [4.438, 0.607, 9.406], [9.558, 6.74, 7.893], [8.636, 4.002, 6.776], [9.649, 0.893, 9.378], [2.925, 7.776, 11.501], [3.071, 0.876, 6.067], [10.462, 2.067, 8.534], [4.483, 10.16, 14.976], [1.717, 7.926, 12.521], [7.579, 6.75, 9.665], [9.556, 0.857, 15.702], [9.63, 5.548, 11.573], [10.024, 1.724, 11.854], [0.18, 8.434, 12.512], [6.31, 8.219, 13.241], [1.106, 8.886, 6.078], [8.077, 5.46, 12.02], [4.436, 5.568, 5.68], [0.708, 10.421, 5.618], [0.562, 2.977, 9.754], [4.964, 9.688, 5.678], [10.241, 6.297, 6.474], [1.336, 2.779, 5.575], [6.607, 0.521, 11.685], [4.324, 5.035, 11.116], [8.077, 0.008, 11.326], [3.496, 2.302, 11.682], [9.588, 0.411, 10.953], [3.608, 6.319, 11.757], [9.643, 5.248, 9.972], [2.011, 4.146, 6.208], [10.485, 9.62, 11.367], [1.316, 8.785, 7.705], [4.153, 4.334, 8.159], [1.956, 2.613, 11.918], [5.995, 3.208, 6.15], [0.04, 7.7, 5.696], [4.352, 5.691, 7.3], [2.535, 7.795, 9.921], [10.345, 8.945, 13.98], [7.597, 3.036, 6.045], [9.241, 5.176, 5.806], [3.125, 10.166, 9.303], [0.496, 2.945, 11.363], [7.035, 6.319, 11.119], [9.753, 3.099, 7.516], [6.521, 7.682, 11.751], [5.626, 4.54, 5.286], [3.855, 8.33, 7.6], [4.02, 8.399, 5.97], [4.667, 7.1, 5.234], [5.421, 1.825, 5.546], [1.115, 1.322, 7.726], [5.663, 0.201, 10.4], [2.792, 3.655, 7.561], [5.012, 0.698, 7.896], [2.661, 8.774, 8.622], [3.067, 4.83, 5.166], [4.289, 3.691, 12.05], [8.626, 5.834, 8.861], [10.329, 7.95, 19.5], [4.994, 2.873, 19.23], [2.218, 1.998, 23.833], [6.405, 5.226, 14.533], [3.93, 9.77, 19.679], [5.661, 0.332, 20.217], [7.468, 8.395, 23.406], [2.216, 5.809, 22.311], [0.468, 8.396, 23.409], [0.468, 3.145, 23.408], [7.468, 6.922, 22.018], [3.67, 2.572, 16.8], [0.467, 9.647, 21.824], [5.679, 5.099, 16.975], [0.468, 1.674, 22.018], [5.719, 7.25, 23.832], [0.468, 4.397, 21.826], [6.014, 6.684, 18.477], [9.216, 9.689, 23.779], [3.559, 7.821, 16.536], [2.098, 5.704, 20.214], [9.43, 2.916, 19.506], [9.217, 1.998, 23.832], [9.234, 5.459, 20.224], [3.968, 8.395, 23.409], [7.467, 1.672, 22.018], [5.408, 1.917, 17.594], [5.717, 5.809, 22.31], [5.387, 8.386, 19.434], [2.243, 0.335, 20.233], [5.947, 5.385, 20.12], [9.121, 0.155, 20.065], [2.217, 7.248, 23.834], [8.812, 8.561, 16.648], [5.717, 0.56, 22.308], [9.218, 7.248, 23.834], [9.413, 3.253, 16.789], [7.737, 7.843, 18.942], [3.966, 4.395, 21.827], [0.591, 9.711, 19.649], [7.467, 9.646, 21.822], [2.172, 6.793, 17.969], [3.966, 9.645, 21.825], [8.221, 3.425, 14.41], [2.215, 9.69, 23.782], [2.217, 0.56, 22.309], [0.468, 6.923, 22.019], [9.218, 0.56, 22.307], [5.717, 1.999, 23.833], [5.717, 4.441, 23.784], [7.275, 0.431, 18.044], [6.216, 7.502, 16.462], [7.467, 3.144, 23.409], [3.968, 1.673, 22.019], [2.403, 8.577, 19.006], [3.967, 6.922, 22.022], [7.465, 4.396, 21.825], [2.214, 4.44, 23.785], [7.724, 4.188, 19.718], [9.218, 5.809, 22.309], [7.26, 9.653, 19.648], [2.186, 3.297, 19.316], [7.249, 2.984, 18.038], [9.937, 2.635, 15.032], [3.807, 4.375, 19.718], [9.217, 4.438, 23.782], [7.852, 5.474, 18.157], [7.539, 4.325, 16.35], [5.718, 9.69, 23.781], [0.554, 4.299, 19.715], [9.472, 6.97, 18.058], [3.968, 3.144, 23.41], [8.692, 6.052, 15.914], [6.078, 3.347, 13.914], [9.986, 7.064, 11.954], [4.247, 10.07, 13.283], [2.795, 5.403, 16.326], [6.058, 9.901, 12.89], [6.179, 2.592, 15.724], [4.146, 4.176, 14.58], [3.911, 1.215, 12.807], [9.016, 1.486, 18.026], [7.674, 8.158, 14.064], [5.011, 7.654, 13.961], [0.494, 5.525, 18.124], [0.082, 9.513, 15.944], [0.678, 7.792, 16.939], [7.789, 7.533, 15.683], [1.367, 3.159, 15.079], [4.3, 10.488, 17.696], [4.713, 6.114, 15.509], [3.526, 9.569, 16.361], [4.002, 6.076, 18.604], [0.06, 0.102, 17.921], [2.877, 3.702, 15.759], [1.977, 10.106, 15.858]]}, "structure_after_r2SCAN": {"cell_angstrom": [10.5, 10.5, 29.0], "elements": "O O O O O Si O Si O O O O Si O Si O Si O Si O O O O Si O Si Si Si O Si O O O Si O Si Si O Si Si O O Si O O Si O Si O O O O O O O Si Si O O O O Si O O O O O O Si O O Si O O O O Hf O Hf Hf Hf Hf O O O O O O O Hf O O O O O O Hf O Hf Hf O O O O O O Hf O O O O Hf O Hf O O O Hf O Hf O O O O Hf O O O O O Hf Hf Hf O O Hf Hf O O Hf O Hf Hf Hf O Zr O Ge O O O O O Zr O O O Zr O Ge O O Zr Ge O O Ge O", "tags": "111010001010100110011111111010010001111111010010001100111010000001000010112111222221212221211121221211112122112121212222221122122212111112112112111111111111111111111111", "positions_angstrom": [[3.823, 1.945, 10.101], [3.771, 9.098, 11.82], [5.816, 5.328, 10.899], [7.817, 4.798, 7.932], [-0.013, 4.3, 12.118], [1.522, 1.25, 6.181], [5.402, 3.393, 7.675], [4.64, 0.647, 6.312], [6.465, 1.97, 12.286], [2.52, 8.545, 5.361], [3.731, 4.68, 9.653], [1.077, 5.396, 6.662], [4.421, 0.604, 9.395], [9.558, 6.74, 7.893], [8.636, 4.002, 6.776], [9.616, 0.904, 9.344], [2.87, 7.777, 11.488], [3.071, 0.876, 6.067], [10.462, 2.067, 8.534], [4.386, 10.182, 14.921], [1.677, 7.984, 12.519], [7.574, 6.759, 9.639], [9.412, 0.878, 15.618], [9.594, 5.542, 11.566], [10.004, 1.708, 11.818], [0.126, 8.45, 12.464], [6.248, 8.243, 13.188], [1.106, 8.886, 6.078], [8.035, 5.478, 11.986], [4.436, 5.568, 5.68], [0.708, 10.421, 5.618], [0.552, 2.977, 9.746], [4.964, 9.688, 5.678], [10.241, 6.297, 6.474], [1.336, 2.779, 5.575], [6.571, 0.528, 11.653], [4.275, 5.054, 11.106], [8.045, 0.018, 11.301], [3.471, 2.299, 11.643], [9.552, 0.404, 10.912], [3.497, 6.295, 11.752], [9.621, 5.226, 9.966], [2.011, 4.146, 6.208], [10.448, 9.604, 11.283], [1.316, 8.785, 7.705], [4.153, 4.334, 8.159], [1.937, 2.623, 11.889], [5.995, 3.208, 6.15], [0.04, 7.7, 5.696], [4.352, 5.691, 7.3], [2.498, 7.787, 9.901], [10.221, 8.995, 13.894], [7.597, 3.036, 6.045], [9.241, 5.176, 5.806], [3.104, 10.174, 9.28], [0.472, 2.938, 11.355], [7.007, 6.354, 11.093], [9.753, 3.099, 7.516], [6.507, 7.734, 11.695], [5.626, 4.54, 5.286], [3.855, 8.33, 7.6], [4.02, 8.399, 5.97], [4.667, 7.1, 5.234], [5.421, 1.825, 5.546], [1.115, 1.322, 7.726], [5.643, 0.18, 10.364], [2.792, 3.655, 7.561], [5.012, 0.698, 7.896], [2.661, 8.774, 8.622], [3.067, 4.83, 5.166], [4.276, 3.684, 11.99], [8.626, 5.834, 8.861], [10.278, 7.908, 19.368], [4.861, 2.88, 19.096], [2.072, 1.96, 23.711], [6.295, 5.252, 14.444], [3.796, 9.764, 19.568], [5.52, 0.337, 20.086], [7.322, 8.358, 23.284], [2.07, 5.772, 22.188], [0.322, 8.359, 23.286], [0.322, 3.108, 23.286], [7.322, 6.885, 21.896], [3.539, 2.539, 16.665], [0.321, 9.61, 21.701], [5.526, 5.086, 16.876], [0.322, 1.637, 21.896], [5.573, 7.213, 23.71], [0.322, 4.36, 21.703], [5.874, 6.676, 18.404], [9.07, 9.652, 23.657], [3.421, 7.812, 16.398], [1.949, 5.679, 20.088], [9.291, 2.897, 19.393], [9.071, 1.96, 23.71], [9.091, 5.442, 20.091], [3.822, 8.358, 23.287], [7.321, 1.635, 21.896], [5.285, 1.903, 17.481], [5.571, 5.772, 22.188], [5.263, 8.385, 19.34], [2.103, 0.315, 20.113], [5.8, 5.361, 20.008], [8.978, 0.128, 19.931], [2.071, 7.211, 23.712], [8.672, 8.605, 16.602], [5.571, 0.522, 22.185], [9.072, 7.211, 23.711], [9.281, 3.272, 16.698], [7.613, 7.819, 18.866], [3.82, 4.358, 21.705], [0.464, 9.698, 19.537], [7.321, 9.609, 21.7], [2.021, 6.781, 17.85], [3.82, 9.608, 21.702], [8.115, 3.458, 14.309], [2.069, 9.653, 23.66], [2.071, 0.523, 22.186], [0.322, 6.886, 21.897], [9.072, 0.523, 22.185], [5.572, 1.962, 23.71], [5.571, 4.404, 23.662], [7.132, 0.415, 17.918], [6.085, 7.5, 16.39], [7.322, 3.107, 23.286], [3.822, 1.636, 21.897], [2.285, 8.606, 18.818], [3.821, 6.884, 21.9], [7.319, 4.359, 21.703], [2.069, 4.403, 23.663], [7.582, 4.153, 19.61], [9.072, 5.772, 22.187], [7.112, 9.642, 19.53], [2.053, 3.284, 19.184], [7.117, 2.96, 17.929], [9.81, 2.653, 14.958], [3.664, 4.369, 19.594], [9.071, 4.401, 23.659], [7.692, 5.452, 18.063], [7.408, 4.339, 16.257], [5.572, 9.653, 23.659], [0.418, 4.269, 19.593], [9.333, 6.934, 17.985], [3.822, 3.107, 23.287], [8.56, 6.076, 15.856], [5.976, 3.368, 13.828], [9.973, 7.056, 11.916], [4.193, 10.039, 13.232], [2.671, 5.389, 16.213], [6.012, 9.926, 12.854], [6.068, 2.604, 15.625], [4.035, 4.176, 14.474], [3.868, 1.185, 12.733], [8.867, 1.468, 17.909], [7.598, 8.161, 14.018], [4.919, 7.704, 13.864], [0.353, 5.497, 18.001], [-0.043, 9.523, 15.882], [0.531, 7.766, 16.803], [7.666, 7.563, 15.647], [1.249, 3.166, 14.945], [4.185, 10.478, 17.595], [4.585, 6.109, 15.422], [3.398, 9.562, 16.274], [3.86, 6.094, 18.499], [-0.069, 0.091, 17.809], [2.759, 3.69, 15.641], [1.856, 10.101, 15.75]]}, "run_times": ["melt and quench of 2 cells with the learned potential PET-MAD, 64 runs (168 atoms): 2,109 to 6,136 s each on 4 vCPUs (AMD EPYC, Intel Xeon).", "r²SCAN relaxation, 128 runs (168 atoms): 109 to 1,569 s each on 16 vCPUs (AMD EPYC, Intel Xeon).", "HSE06 single point, 4 runs (168 atoms): 424 to 1,477 s each on 16 vCPUs (AMD EPYC, Intel Xeon)."]}